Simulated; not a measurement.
{"formula": "Fr3CrF7", "space_group": "Pbam", "property": "orbital make-up of the electronic states", "method": {"name": "r²SCAN+U (U = 1 eV on Cr), with Löwdin's projections of the states", "program": "our DFT code", "known_error": "In our tests on eleven compounds of Cr to Ni, VASP's U, which acts on other orbitals than our DFT code's, gave the d states 1 to 9 points more of the valence edge, in one made the lowest empty state another band's, and moved the d states' centre up by up to 0.4 eV and the anion's p down by up to 0.6 in the five where those were compared, while another choice of orbitals often changes a share by 10 to 60% of itself."}, "notes": ["Our DFT code projects the states on free atoms' orbitals, made orthogonal by Löwdin's method, and our own script averages over energy, so counts and shares are approximate.", "A shell's centre is the mean energy of the middle 80% of its filled states, over all its element's atoms, and its marks are the means around their 10% and 90% points. Its count includes its share of the bonds, so a formally empty shell has one too.", "What a shell has below the lowest energy that is counted, as in the 2s bands of N, O and F, is left out, so its count can be short.", "Energies are from the valence-band top, and states are counted down to −12 eV. A shell may have gaps between its marks, so its centre is a mean and needn't be a level. Weight in a distant band can pull a mark far out, and the centre too.", "The U lowers the filled states of the shell that it acts on and raises the empty ones, so these figures depend on its size.", "The shares of the highest filled and the lowest empty state are means over any states that are degenerate with them. Those within 0.3 eV can differ, since a flatter band nearby can outweigh that state.", "The rest of the states lies in shells that aren't named, such as most elements' outer s, or in no orbital, as between the atoms. Most metals' empty p shells aren't projected on, so their neighbours' counts and shares take in part of that weight.", "The values leave out spin–orbit coupling.", "The remaining notes are on the crystal's structure and ground state.", "Nearly all the compounds of Fr from which the hull is built are copies of like elements' compounds, so a missing competing phase is likelier than usual.", "In our tests on five chlorides and bromides, the gap in r²SCAN with a U was up to 1.5 eV too narrow. We have tested no fluoride, whose gap may be several eV too narrow.", "r²SCAN+U can choose the wrong magnetic order, or give one to a crystal that really has none.", "With a U, an order of the d orbitals can distort a crystal far more than it really does."], "caution": "The crystal's structure or ground state is in some doubt; see the notes after the results.", "structure": {"cell": {"a": 8.471, "b": 8.531, "c": 6.412}, "sites": [["Fr", "2a", 0, 0, 0], ["Fr", "4h", 0.1909, 0.3086, 0.5], ["Cr", "2c", 0, 0.5, 0], ["F", "2b", 0, 0, 0.5], ["F", "4g", 0.1503, 0.3462, 0], ["F", "8i", 0.1091, 0.6055, 0.2029]], "relaxed_in": "r²SCAN+U (U = 1 eV on Cr)", "starting_structure": "a guess, made by putting other elements into another crystal's structure, with its cell estimated from like compounds, by learned potentials and a fit to DFT's volumes"}, "values": {"filled_shells": {"Cr 3d": {"electrons_per_atom": 3.7, "centre_eV": -3.53, "lower_mark_eV": -5.5, "upper_mark_eV": -0.4}, "F 2p": {"electrons_per_atom": 5.6, "centre_eV": -2.84, "lower_mark_eV": -5.0, "upper_mark_eV": -0.5}}, "shares_within_0.3_eV_of_the_valence_band_top_percent": {"F 2p": 91, "Cr 3d": 1, "the rest": 8}, "shares_within_0.3_eV_of_the_conduction_band_bottom_percent": {"Cr 3d": 70, "F 2p": 25, "the rest": 5}, "shares_of_the_highest_filled_state_percent": {"F 2p": 91, "the rest": 9}, "shares_of_the_lowest_empty_state_percent": {"Cr 3d": 70, "F 2p": 24, "the rest": 6}, "other_spins_edge_below_the_valence_band_top_eV": 0.0, "other_spins_edge_above_the_conduction_band_bottom_eV": 1.48, "top_and_bottom_have_opposite_spins": false}, "ground_state": {"method": "r²SCAN+U", "program": "our DFT code", "energy_above_hull_meV_per_atom": 0, "magnetic_order": "ferromagnetic", "kind_of_order_is_decided_in_this_method": false}, "notes_on_the_results": {"notes": ["The remaining notes are on the crystal's structure and ground state.", "The crystal's structure is within 0.1 Å of space group P4/mbm.", "The crystal's relaxation began in space group P4/mbm with 22 atoms in the primitive cell, and didn't keep that symmetry.", "The magnetic order is undecided, since the lowest states are too close to rank with confidence.", "The electrons with a U may settle in several states, and this is the lowest that a search found in this cell."]}, "run_times": {"this_property": ["Our DFT code, r²SCAN+U single point with density of states (22 atoms, 80 k-points, 441-point k-mesh for the density of states, spin-polarised): 4.3 min on 16 vCPUs (Intel Xeon)."]}}